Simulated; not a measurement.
{"formula": "HfZrO4", "space_group": "P-1", "property": "a dopant's or impurity's charge states, levels and formation energy", "of": {"defect": "interstitial Mg"}, "series": ["Guests between the atoms in HfZrO4 (P-1)", "Mg between the atoms in different crystals"], "results": {"r²SCAN": {"method": {"name": "r²SCAN supercell at one k-point, searched from several starting structures in PBEsol, corrected for its size, and set against HSE06's band edges, with the energies of the states that are stable or nearly so from a larger supercell of 144 atoms", "program": "VASP 6.6.1 for the supercells and the alignment of the band edges, and our DFT code for the host's permittivities, gap in HSE06 and competing phases, with our own scripts for the search, the relaxations and the size correction", "known_error": "As it's run here, against 10 measured levels of interstitials (all in Si or Ge), this method was 0.08 eV off on average, or 7% of the gap (18% at worst), where guessing mid-gap is 27% off. Any that it didn't find in the gap (2) count as at its edge. That passed our mark. The tests of the method as it's run here weren't blind: the calculation, and our rules for which values count, were refined after results on those cases had been seen, though nothing was fitted to them. Formation energies were checked only for 8 interstitial 3d metals in Si, and were 0.43 eV (16%) from measured ones on average, and mostly too low.", "formation_energies": "They are VASP's, all raised by 0.04 eV, which is our DFT code's difference from it on single points at a charge of +2, each with its own elements. That is because VASP's PAW files here are lighter."}, "values": {"host_band_gap_in_HSE06_eV": 5.38, "stable_charges": [2, 1], "further_charges_may_be_stable": true, "transition_levels": [{"charges": "+2/+1", "above_valence_band_eV": 4.64, "below_conduction_band_eV": 0.74}], "formation_energy_with_fermi_level_at_valence_band_top_eV": {"+2": -5.51, "+1": -0.87}, "formation_energy_with_fermi_level_in_mid_gap_eV": -0.13, "growth_for_these_energies": {"favours_the_defect": "most", "chemical_potentials_from_elements_at_0_K_eV": {"Mg": -0.53}, "in_equilibrium_with": ["solid ZrO (structure by analogy)", "solid MgO from the Materials Project", "solid ZrO₂ from the Materials Project"]}, "unpaired_electrons": {"+2": 0, "+1": 1}, "capture_of_a_carrier": {"charge_before": 1, "captures": "hole", "zero_phonon_line_eV": 4.64, "relaxation_energy_eV": 1.0, "mean_phonon_energy_meV": null, "huang_rhys_factor": null, "classical_barrier_to_nonradiative_capture_eV": null, "emission_peak_if_radiative_eV": 3.64, "emission_width_at_300_K_eV": null}}, "bader_charges": {"method": "Bader's partition of r²SCAN's density in our DFT code, on VASP's structures and spins, in units of e. They are usually much smaller than formal charges.", "by_the_cell's_charge": {"+2": {"guest": 1.72, "nearest_neighbours": [{"element": "O", "count": 5, "mean_charge": -1.42, "in_the_perfect_crystal": -1.34}]}, "+1": {"guest": 1.72, "nearest_neighbours": [{"element": "O", "count": 5, "mean_charge": -1.43, "in_the_perfect_crystal": -1.34}]}, "−2": {"guest": 1.74, "nearest_neighbours": [{"element": "O", "count": 5, "mean_charge": -1.42, "in_the_perfect_crystal": -1.35}]}}}, "second_code": {"method": "Our DFT code repeated the stable states in r²SCAN as single points on VASP's structures and spins, with its own PAW files and its own energies of the elements. It then searched each for a lower electronic state, with the spin free and the atoms held. The structures, the band edges, any change in a larger supercell and any hydrogen-like estimate are taken from the first calculation, so those aren't checked.", "levels_above_valence_band": {"(+2/+1)": {"VASP_eV": 4.64, "dft_eV": 4.66, "difference_as_percent_of_the_gap": 0.3}}, "formation_energy_from_the_elements_in_mid_gap": {"VASP_eV": -0.7, "dft_eV": -0.66, "difference_as_percent": 5.1}, "search_by_charge": {"+2": "It found no state more than 0.05 eV lower.", "+1": "It found no state more than 0.05 eV lower.", "−2": "It found no state more than 0.05 eV lower."}}}, "HSE06": {"method": {"name": "HSE06 supercell at one k-point, with the atoms relaxed from where r²SCAN left them after a search in PBEsol, and corrected for its size, with r²SCAN's changes of energy in a larger supercell of 144 atoms", "program": "Our DFT code, after the semilocal runs in VASP 6.6.1, with our own scripts for the search, the relaxations and the size correction", "known_error": "As it's run here, against 9 measured levels of interstitials (all in Si or Ge), this method was 0.13 eV off on average, or 12% of the gap (28% at worst), where guessing mid-gap is 26% off. Any that it didn't find in the gap (2) count as at its edge. That missed our pass mark, since it lacked over a fifth of the levels. It gave no value for 1 more. The tests of the method as it's run here weren't blind: the calculation, and our rules for which values count, were refined after results on those cases had been seen, though nothing was fitted to them."}, "values": {"host_band_gap_eV": 5.45, "stable_charges": [2, 1, 0], "further_charges_may_be_stable": true, "transition_levels": [{"charges": "+2/+1", "above_valence_band_eV": 4.76, "below_conduction_band_eV": 0.69}, {"charges": "+1/0", "above_valence_band_eV": 4.91, "below_conduction_band_eV": 0.53}], "capture_of_a_carrier": {"charge_before": 1, "captures": "hole", "zero_phonon_line_eV": 4.76, "relaxation_energy_eV": 1.1, "mean_phonon_energy_meV": null, "huang_rhys_factor": null, "classical_barrier_to_nonradiative_capture_eV": null, "emission_peak_if_radiative_eV": 3.66, "emission_width_at_300_K_eV": null}}}, "DD-RSH-CAM": {"method": {"name": "DD-RSH-CAM supercell at one k-point, with the atoms relaxed from where r²SCAN left them after a search in PBEsol, and corrected for its size, with r²SCAN's changes of energy in a larger supercell of 144 atoms", "program": "Our DFT code, after the semilocal runs in VASP 6.6.1, with our own scripts for the search, the relaxations and the size correction", "known_error": "As it's run here, against 9 measured levels of interstitials (all in Si or Ge), this method was 0.23 eV off on average, or 20% of the gap (54% at worst), and mostly too high, where guessing mid-gap is 26% off. Any that it didn't find in the gap (2) count as at its edge. That missed our pass mark, since it lacked over a fifth of the levels. It gave no value for 1 more. The tests of the method as it's run here weren't blind: the calculation, and our rules for which values count, were refined after results on those cases had been seen, though nothing was fitted to them."}, "values": {"host_band_gap_eV": 6.53, "stable_charges": [2, 1, 0], "further_charges_may_be_stable": true, "transition_levels": [{"charges": "+2/+1", "above_valence_band_eV": 5.46, "below_conduction_band_eV": 1.07}, {"charges": "+1/0", "above_valence_band_eV": 5.62, "below_conduction_band_eV": 0.91}], "capture_of_a_carrier": {"charge_before": 1, "captures": "hole", "zero_phonon_line_eV": 5.46, "relaxation_energy_eV": 1.13, "mean_phonon_energy_meV": null, "huang_rhys_factor": null, "classical_barrier_to_nonradiative_capture_eV": null, "emission_peak_if_radiative_eV": 4.32, "emission_width_at_300_K_eV": null}}}}, "agreement": "The functionals r²SCAN, HSE06 and DD-RSH-CAM agree that this defect can turn positive (a donor level), but not on its charges: in r²SCAN it is stable at a charge of +2 and +1; in HSE06 and DD-RSH-CAM at +2, +1 and 0. A level counts here however deep it is, and needn't dope the crystal. In r²SCAN a state at a disputed charge isn't counted, so that difference may not be real. Further charges may be stable in each. Of the levels that can be compared, (+1/0) differs most: HSE06 and DD-RSH-CAM put it 90% and 86% of the way up their gaps, and differ by 4% of the gap. These results aren't independent: the hybrids start from r²SCAN's structures and spins, or from each other's, and try no other charge, and r²SCAN takes HSE06's band edges.", "formation_energy_from_the_elements_in_mid_gap": {"about": "The guest comes from its element at 0 K, and any atom that it replaces returns to its own, so no compound limits their chemical potentials. The Fermi level is in the middle of HSE06's gap, and each method has its own lowest charge there. The elements have r²SCAN's structures and magnetic orders in each method, but for weak moments and moves worth under 0.05 eV, and any change that r²SCAN found in a larger supercell is added in each. Unless it's noted otherwise, the r²SCAN and rev-vdW-DF2 values are VASP's, shifted by our DFT code's difference from it on single points in r²SCAN. The HSE06 value comes from the same code and supercells as its levels, with no dispersion forces. The rev-vdW-DF2 value comes from single points in VASP on r²SCAN's structures and spins, at each charge within 0.5 eV of the lowest in r²SCAN. HSE06's and rev-vdW-DF2's formation energies haven't been checked against measurements.", "r²SCAN": {"program": "VASP, shifted towards our DFT code", "charge": 2, "energy_eV": -0.66}, "HSE06": {"program": "our DFT code", "charge": 2, "energy_eV": -0.55, "by_charge_with_fermi_level_at_valence_band_top_eV": {"+2": -5.99, "+1": -1.23, "0": 3.68}}, "rev-vdW-DF2": {"program": "VASP, shifted towards our DFT code", "charge": 2, "energy_eV": -0.48}, "agreement": {"on_the_sign": "they agree", "spread_eV": 0.18, "spread_as_percent_of_the_mean_size": 32}}, "explaining_quantities": {"about": "These are for the first supercell, and the charges that came out stable, except those whose energy is only an estimate. Each functional relaxes from the last one's structure, and stops once it's predicted to gain under 8 meV more (16 in r²SCAN, after its first step), so distances may be a few hundredths of an Å off its own minimum, or still the last one's. One k-point can split bonds that should be equal, by as much as 6% for a soft centre in a narrow gap, and so a splitting of that size doesn't show a real distortion. A guest's move off its site may be false too. Orbitals are Kohn–Sham ones at the supercell's one k-point, which misses the band edges, and count from that functional's own valence-band top with no correction for the cell's charge, so they aren't transition levels. The nearest atoms needn't all be bonded.", "host_band_edges_on_r²SCAN's_structure_with_the_mean_potentials_aligned": {"r²SCAN": {"valence_band_top_eV": 0.0, "conduction_band_bottom_eV": 4.29}, "HSE06": {"valence_band_top_eV": -0.7, "conduction_band_bottom_eV": 4.68}}, "host_static_permittivity_in_r²SCAN_principal_values": [15.5, 19.6, 21.4], "r²SCAN": {"moments_and_shares": "within VASP's atomic spheres", "by_charge": {"+2": {"no_atom_moved_in_this_functional": true, "nearest_atoms_Å": {"O": [1.91, 1.93, 2.02, 2.03, 2.09]}, "largest_move_of_a_host_atom_Å": 0.34, "the_cell's_moment_μB": 0, "highest_filled_orbital": {"eV": -0.14, "percent_on_the_guest": 0}, "lowest_empty_orbital": {"eV": 4.38, "percent_on_the_guest": 0}}, "+1": {"nearest_atoms_Å": {"O": [1.92, 1.95, 1.99, 2.03, 2.11]}, "largest_move_of_a_host_atom_Å": 0.44, "the_cell's_moment_μB": 1, "moment_on_the_guest_μB": 0.01, "highest_filled_orbital": {"eV": 3.62, "percent_on_the_guest": 1}, "lowest_empty_orbital": {"eV": 4.38, "percent_on_the_guest": 1}}, "-2": {"is_settled": false, "nearest_atoms_Å": {"O": [1.95, 2.01, 2.01, 2.1, 2.33]}, "largest_move_of_a_host_atom_Å": 2.16, "the_cell's_moment_μB": 0, "highest_filled_orbital": {"eV": 3.48, "percent_on_the_guest": 0}, "lowest_empty_orbital": {"eV": 4.47, "percent_on_the_guest": 0}}}}, "HSE06": {"moments_and_shares": "Hirshfeld's and Voronoi's, in our DFT code", "by_charge": {"+2": {"nearest_atoms_Å": {"O": [1.89, 1.93, 2.01, 2.02, 2.09]}, "largest_move_of_a_host_atom_Å": 0.35, "the_cell's_moment_μB": 0, "highest_filled_orbital": {"eV": -0.13, "percent_on_the_guest": 0}, "lowest_empty_orbital": {"eV": 5.57, "percent_on_the_guest": 1}}, "+1": {"nearest_atoms_Å": {"O": [1.92, 1.95, 2.0, 2.02, 2.11]}, "largest_move_of_a_host_atom_Å": 0.44, "the_cell's_moment_μB": 1, "moment_on_the_guest_μB": 0.03, "highest_filled_orbital": {"eV": 4.07, "percent_on_the_guest": 3}, "lowest_empty_orbital": {"eV": 5.54, "percent_on_the_guest": 2}}, "0": {"nearest_atoms_Å": {"O": [1.93, 1.94, 1.99, 2.03, 2.19]}, "largest_move_of_a_host_atom_Å": 0.4, "the_cell's_moment_μB": 2, "moment_on_the_guest_μB": 0.07, "highest_filled_orbital": {"eV": 4.35, "percent_on_the_guest": 5}, "lowest_empty_orbital": {"eV": 5.58, "percent_on_the_guest": 0}}, "-2": {"is_settled": false, "nearest_atoms_Å": {"O": [1.94, 2.01, 2.01, 2.1, 2.33]}, "largest_move_of_a_host_atom_Å": 2.16, "the_cell's_moment_μB": 0, "highest_filled_orbital": {"eV": 4.06, "percent_on_the_guest": 0}, "lowest_empty_orbital": {"eV": 5.62, "percent_on_the_guest": 0}}}}, "DD-RSH-CAM": {"moments_and_shares": "Hirshfeld's and Voronoi's, in our DFT code", "by_charge": {"+2": {"nearest_atoms_Å": {"O": [1.88, 1.92, 1.99, 2.02, 2.09]}, "largest_move_of_a_host_atom_Å": 0.34, "the_cell's_moment_μB": 0, "highest_filled_orbital": {"eV": -0.15, "percent_on_the_guest": 0}, "lowest_empty_orbital": {"eV": 6.63, "percent_on_the_guest": 1}}, "+1": {"nearest_atoms_Å": {"O": [1.9, 1.95, 2.0, 2.0, 2.12]}, "largest_move_of_a_host_atom_Å": 0.43, "the_cell's_moment_μB": 1, "moment_on_the_guest_μB": 0.03, "highest_filled_orbital": {"eV": 4.42, "percent_on_the_guest": 4}, "lowest_empty_orbital": {"eV": 6.62, "percent_on_the_guest": 2}}, "0": {"nearest_atoms_Å": {"O": [1.91, 1.94, 1.99, 2.01, 2.21]}, "largest_move_of_a_host_atom_Å": 0.39, "the_cell's_moment_μB": 2, "moment_on_the_guest_μB": 0.08, "highest_filled_orbital": {"eV": 4.67, "percent_on_the_guest": 6}, "lowest_empty_orbital": {"eV": 6.65, "percent_on_the_guest": 0}}, "-2": {"is_settled": false, "nearest_atoms_Å": {"O": [1.92, 1.99, 2.0, 2.09, 2.36]}, "largest_move_of_a_host_atom_Å": 2.15, "the_cell's_moment_μB": 0, "highest_filled_orbital": {"eV": 4.48, "percent_on_the_guest": 0}, "lowest_empty_orbital": {"eV": 6.69, "percent_on_the_guest": 0}}}}}, "structure": {"host": {"relaxed_in": "r²SCAN", "relaxed_by": "our DFT code", "cell": {"a": 5.133, "b": 5.204, "c": 5.312, "alpha": 89.89, "beta": 80.57, "gamma": 89.85}, "sites": [["Hf", "2i", 0.2229, 0.4587, 0.2084], ["Zr", "2i", 0.2246, 0.0427, 0.7095], ["O", "2i", 0.0505, 0.7554, 0.9784], ["O", "2i", 0.052, 0.7403, 0.4782], ["O", "2i", 0.4289, 0.167, 0.3435], ["O", "2i", 0.4318, 0.3345, 0.8447]], "starting_structure": "an ordered model of a disordered alloy, made by putting other elements into a structure from the Materials Project or the Crystallography Open Database and relaxing it with the learned potential PET-OMat"}, "defect_in_r²SCAN": {"supercell_vectors_Å": [[-6.006, 5.199, -5.218], [-6.042, -5.209, -5.214], [-3.35, 0.023, 10.493]], "the_16_nearest_atoms_from_the_guest_by_charge_Å": {"+2": [["O", -0.91, -1.52, -0.73], ["O", -0.3, 1.0, -1.63], ["O", -0.35, -0.62, 1.89], ["O", 0.21, 1.8, 0.93], ["O", 1.85, -0.94, 0.24], ["Hf", 1.58, 0.48, 1.91], ["Hf", -2.22, -0.01, -1.53], ["O", 2.54, 1.47, 0.06], ["O", -2.63, 1.4, 0.01], ["Zr", 0.97, 2.64, -0.98], ["Zr", 0.9, -2.68, -1.01], ["Zr", -1.61, -2.23, 1.26], ["O", 1.52, -1.13, -2.37], ["O", -3.18, -1.05, 0.24], ["O", 0.13, -3.27, 0.92], ["Hf", 3.13, 0.0, -1.42]], "+1": [["O", 0.9, -1.53, 0.74], ["O", 0.33, 0.98, 1.65], ["O", 0.43, -0.66, -1.83], ["O", -0.1, 1.83, -0.86], ["O", -1.83, -1.03, -0.17], ["Zr", -1.6, 0.43, -1.9], ["Zr", 2.27, -0.05, 1.57], ["O", -2.46, 1.47, 0.01], ["Hf", -0.87, 2.63, 1.01], ["Hf", -0.86, -2.69, 1.06], ["Hf", 1.65, -2.25, -1.21], ["O", 2.72, 1.41, 0.04], ["O", -1.46, -1.17, 2.43], ["O", -0.07, -3.27, -0.86], ["O", 3.21, -1.1, -0.19], ["Zr", -3.08, -0.02, 1.45]], "-2, not settled": [["O", 0.89, 0.7, -1.58], ["O", -1.01, -1.55, -0.76], ["O", -1.53, 1.17, -0.58], ["O", 1.8, -1.06, 0.24], ["O", 1.3, 1.48, 1.24], ["O", -0.47, -1.53, 1.9], ["Zr", 1.31, -0.35, 2.3], ["O", -1.21, 1.26, 2.17], ["Hf", -0.33, 2.19, -2.15], ["Zr", 2.59, -0.38, -1.68], ["Zr", -2.56, -0.43, -1.72], ["Hf", -2.05, -2.53, 0.97], ["O", 1.44, -1.95, -2.38], ["Hf", -2.05, 2.58, 0.91], ["O", -3.26, -1.05, 0.25], ["Hf", -0.3, -3.0, -2.1]]}}}, "notes": {"on all the methods": ["Charges from +2 to −2 were calculated, in a supercell of 72 atoms whose images lie 9.5 Å apart. There, at one mean-value k-point, away from Γ, VASP relaxed 117 defect structures with PBEsol, and then, with r²SCAN, the best at each charge that the defect held. A relaxation stops, often at its first step in the second functional, once it is predicted to gain under 4 meV more in the first or 8 meV in the second (16 after its first step), and that gain is counted. One that runs out of steps may have up to 50 meV left. The size correction (after Kumagai and Oba) uses a static permittivity of 16 to 21 by axis. Of the structures in PBEsol, 60 began from random places, at charges of +2, +1, 0, −1 and −2, and 26 of these came to no usable end. Where PBEsol left other forms near the best there, the lowest few were relaxed in r²SCAN too. Last, seven in PBEsol began from the best structure of a nearby charge. That stage, with its finds carried to nearby charges, lowered the first supercell's own state by 0.70 eV at −1 and 0.99 eV at −2. Since the first supercell's size can decide between close structures, one more of them, at a charge of +2, was relaxed in r²SCAN in a larger one too. No clearly lower state came of that.", "At a charge of −2 the defect has more electrons than its kind usually holds. The extra electrons may be trapped on the host's atoms beside it, and no run shows whether they would be lower if trapped far away.", "Only its likeliest places and some random ones were calculated, so a lower one may have been missed.", "A guest that takes a host atom's site, and leaves that atom between the others, can count as this defect too, but the search often misses such forms. The values aren't compared with those of the two as separate defects, which may cost less.", "At a charge of −2 it has in effect taken one Zr's site in the first supercell, so the atom without a site is the host's.", "Only the nearest neighbours are listed, so longer bonds may be left out.", "Every value leaves out spin–orbit coupling, which in r²SCAN hardly changes the host's gap.", "The host was relaxed with its symmetry kept. On a coarser k-mesh that both codes took, VASP's gap with the supercell's PAW files differs from our DFT code's in HSE06 by −0.027 eV (−0.5%), and in DD-RSH-CAM by −0.047 eV (−0.7%). The conduction-band bottom is set by our DFT code's gap, so depths below it from VASP's cells would change by as much against VASP's own.", "DD-RSH-CAM's share of exact exchange comes from the electronic permittivity in r²SCAN, and wasn't made self-consistent. Fitted to the screening in the random-phase approximation on r²SCAN's bands, its inverse range is 1.49 Å⁻¹.", "The search can still miss a lower structure. In 91 settled defects of a random sample, twelve further random starting structures at each charge that they held lowered the least energy at some Fermi level by over 0.1 eV in 11, in r²SCAN's first supercell. The median of those falls was 0.4 eV (17% of the gap), and the largest 1.9 eV. Counting unstable charges too, 27 of 424 states fell by over 0.1 eV. This record's values include no such further random structures.", "To scale any error here, 0.1 eV is 1.9% of this crystal's gap in HSE06. The tests and other runs of ours that the methods' notes cite mostly used earlier builds of the programs."], "on r²SCAN": ["Aligned by the mean electrostatic potential, HSE06's valence-band top lies 0.70 eV below r²SCAN's, and its conduction-band bottom 0.39 eV above r²SCAN's, whose gap is 4.29 eV with the supercell's settings. Unless it is said below, a deep level stays put while those edges move, so its depth changes by that edge's shift.", "With r²SCAN, VASP also relaxed the states that are stable or nearly so in a larger supercell, of 144 atoms whose images lie 12.4 Å apart, and corrected them likewise. That changed their energies by −0.05 eV at +2, 0.00 eV at +1, −0.02 eV at +1 with the electron trapped, 0.00 eV at +1 with the electron trapped in another way, 0.00 eV at 0, +0.04 eV at −1 and +0.04 eV at −2. The results include those changes, while the structures and the relaxation that follows a capture are the first cell's. Any other charge takes the change of the nearest one that was repeated without a trapped carrier. Counting from the valence-band top, the first cell alone gave (+2/+1) at 4.59 eV; (+1/−2) at 4.92 eV. Not all of that is settled.", "At a charge of +2, it has 5 O at 1.91 to 2.09 Å. At a charge of +1, with one unpaired electron and 55% of the atoms' spin on one Zr, it has 5 O at 1.92 to 2.11 Å. At a charge of −2, it has 5 O at 1.95 to 2.33 Å, and one Zr atom has moved 2.2 Å away from it.", "From its element at 0 K, whatever else that would form, it costs 0.53 eV less.", "At a charge of +1 the defect can capture a hole from the valence-band top, which frees 4.64 eV. The atoms then rearrange, by 18.9 amu^½ Å in mass-weighted distance, and give 1.00 eV to phonons, so the emission peaks at 3.64 eV. Of that relaxation, 0.29 eV is the correction for the cell's size, mostly for the ions' polarisation beyond it. The motion and its forces are only those within the cell. An atom moves by 1.5 Å or more, even to the nearest copy of the final structure. Any error in HSE06's gap passes into these energies. So this capture's relaxation probably includes a step from one well to another, which one pair of parabolas doesn't describe, and no phonon energy, Huang–Rhys factor, barrier or width is given. The hole is taken from its band's edge, though by this method it first traps itself in this crystal, by 0.35 eV, which would lower the zero-phonon line by as much. In our tests of an earlier version of this method in GaN, emission peaks were 0.15 to 0.9 eV too low, or 4 to 26% of its gap.", "A charge more negative than 0 would be unusual for this defect, and isn't counted. Whether a charge more negative than +1 is stable isn't known, since that turns on an energy that this method can't give.", "These numbers aren't settled, and are only for information. With the Fermi level at the valence-band top, the formation energy came out at 4.31 eV at a charge of 0, 9.07 eV at −1 and 13.91 eV at −2. Counted from the valence-band top, the runs put the level (+1/−2) at 4.93 eV.", "O₂ is taken as no richer than at 1000 K and 1 bar, and all else is at 0 K. With the Fermi level less than 2.76 eV above the valence-band top its energy is below zero, so it would form until it had pushed the Fermi level back.", "HSE06 often makes so wide a gap too narrow, by a few tenths of an eV or, in the widest, by over 2 eV, so levels may lie further from one edge or both than is given, and one just inside the true gap may be missed. The edges' error also passes into the formation energies of charged states, and of those with a shallow or localised carrier.", "The chemical potentials rest on energies at 0 K in r²SCAN, by our DFT code, of the elements, the host and any competing phases, each relaxed within its symmetry and searched for lower magnetic states in small cells. Those phases were picked from lists of known and predicted crystals by earlier calculations and learned potentials' estimates, so one may have been missed. Unmeasured cells that seem to be only the host with a little of the guest weren't counted.", "Between the charges +2 and +1 this Mg's Bader charge changes by only 0.01 e, so the carriers that make that difference probably lie mostly on the host's atoms.", "Between the charges +1 and −2 this Mg's Bader charge changes by only 0.02 e, so the carriers that make that difference probably lie mostly on the host's atoms."], "on HSE06": ["Our DFT code then relaxed the perfect cell and seven of the defect's structures in HSE06, on the same lattice. The perfect cell's atoms moved by up to 0.02 Å, which gained 0.10 eV, and the defect's structures were given the same moves beforehand. The valence-band top and the gap of 5.45 eV are HSE06's by our DFT code for the crystal's own cell, whose atoms were relaxed likewise, but on a k-mesh and with its symmetry kept. That widened the gap by 0.07 eV.", "The study in r²SCAN has these doubts. A charge more negative than 0 would be unusual for this defect, and isn't counted. Whether a charge more negative than +1 is stable isn't known, since that turns on an energy that this method can't give. The hybrid started only from its structures, so a level beside a charge of −2 isn't settled here either.", "At each structure's end our DFT code searched for a lower electronic state, with the net spin free. The atoms were held in that search, so it can miss a state that is lower only once they have moved. For the states that count it found none more than 0.03 eV lower.", "With r²SCAN, VASP also relaxed the states that are stable or nearly so in a larger supercell, of 144 atoms whose images lie 12.4 Å apart, and corrected them likewise. That changed their energies by −0.05 eV at +2, 0.00 eV at +1, 0.00 eV at 0, +0.04 eV at −1 and +0.04 eV at −2. HSE06 wasn't run in that cell, and its energies at those charges are given the same changes. Any other charge takes the change of the nearest one that was repeated without a trapped carrier. Where its own electron is spread and not trapped, that state takes the change of the one without it.", "As the Fermi level rises through the gap, the defect's charge seems to go from +2 to +1, then 0, then −2. (+2/+1) lies 4.76 eV above the valence-band top and 0.69 eV below the conduction-band bottom. (+1/0) lies 4.91 eV above the valence-band top and 0.53 eV below the conduction-band bottom. (0/−2) isn't settled, and came out 5.10 eV above the valence-band top and 0.35 eV below the conduction-band bottom. It takes more than one electron at once (negative U), and there the charge −1 lies 0.15 eV higher.", "Counting from the valence-band top, the study from r²SCAN's energies, in HSE06's gap of 5.38 eV on r²SCAN's structure, has (+2/+1) at 4.64 eV; (+1/−2) at 4.93 eV. Not all of that study's levels are settled.", "At a charge of +2, it has 5 O at 1.89 to 2.09 Å. At a charge of +1, with one unpaired electron and 48% of the atoms' spin on one Zr, it has 5 O at 1.92 to 2.11 Å. At a charge of 0, with two unpaired electrons and 53% of the atoms' spin on two Zr, it has 5 O at 1.93 to 2.19 Å. At a charge of −2, it has 5 O at 1.94 to 2.33 Å, and one Zr atom has moved 2.2 Å away from it.", "The defect's own relaxation in HSE06 gained 0.01 eV at +2, 0.01 eV at +1, 0.03 eV at 0, 0.02 eV at −1 and 0.03 eV at −2.", "At a charge of +1 the defect can capture a hole from the valence-band top, which frees 4.76 eV. The atoms then rearrange, by 19.0 amu^½ Å in mass-weighted distance, and give 1.10 eV to phonons, so the emission peaks at 3.66 eV. Of that relaxation, 0.33 eV is the correction for the cell's size, mostly for the ions' polarisation beyond it. The motion and its forces are only those within the cell. An atom moves by 1.5 Å or more, even to the nearest copy of the final structure. Any error in HSE06's gap passes into these energies. So this capture's relaxation may include a step from one well to another, which one pair of parabolas doesn't describe, and no phonon energy, Huang–Rhys factor, barrier or width is given. This hybrid's light, as it's calculated here, wasn't checked against measurement.", "The charge +1 is stable by only 0.08 eV, which is within this method's error, so it may not be stable at all. HSE06 often makes so wide a gap too narrow, by a few tenths of an eV or, in the widest, by over 2 eV, so levels may lie further from one edge or both than is given, and one just inside the true gap may be missed."], "on DD-RSH-CAM": ["Our DFT code then relaxed the perfect cell and seven of the defect's structures in DD-RSH-CAM, on the same lattice. The perfect cell's atoms moved by up to 0.06 Å, which gained 0.20 eV, and the defect's structures were given the same moves beforehand. The valence-band top and the gap of 6.53 eV are DD-RSH-CAM's by our DFT code for the crystal's own cell, whose atoms were relaxed likewise, but on a k-mesh and with its symmetry kept. That widened the gap by 0.14 eV. DD-RSH-CAM's share of exact exchange falls from 100% at short range to 21% at long range, which is the inverse of the crystal's electronic permittivity, and is half way between at 0.3 Å. Where a band edge is made of d levels whose shell isn't full, DD-RSH-CAM's gap can be far too wide: by 1 to 3 eV in the monoxides from MnO to NiO (Liu et al., 2020, J. Phys.: Condens. Matter 32, 015502). In our tests it is 0.7 eV too wide in TiO₂, whose shell is empty, and in LiCoO₂, whose cobalt has no moment, it is 6.5 eV where HSE06 gives 4.2.", "The study in r²SCAN has these doubts. A charge more negative than 0 would be unusual for this defect, and isn't counted. Whether a charge more negative than +1 is stable isn't known, since that turns on an energy that this method can't give. The hybrid started only from its structures, so a level beside a charge of −2 isn't settled here either.", "At each structure's end our DFT code searched for a lower electronic state, with the net spin free. The atoms were held in that search, so it can miss a state that is lower only once they have moved. For the states that count it found none more than 0.03 eV lower.", "With r²SCAN, VASP also relaxed the states that are stable or nearly so in a larger supercell, of 144 atoms whose images lie 12.4 Å apart, and corrected them likewise. That changed their energies by −0.05 eV at +2, 0.00 eV at +1, 0.00 eV at 0, +0.04 eV at −1 and +0.04 eV at −2. DD-RSH-CAM wasn't run in that cell, and its energies at those charges are given the same changes. Any other charge takes the change of the nearest one that was repeated without a trapped carrier. Where its own electron is spread and not trapped, that state takes the change of the one without it.", "As the Fermi level rises through the gap, the defect's charge seems to go from +2 to +1, then 0, then −2. (+2/+1) lies 5.46 eV above the valence-band top and 1.07 eV below the conduction-band bottom. (+1/0) lies 5.62 eV above the valence-band top and 0.91 eV below the conduction-band bottom. (0/−2) isn't settled, and came out 5.87 eV above the valence-band top and 0.65 eV below the conduction-band bottom. It takes more than one electron at once (negative U), and there the charge −1 lies 0.17 eV higher.", "Counting from the valence-band top, the study from r²SCAN's energies, in HSE06's gap of 5.4 eV, has (+2/+1) at 4.64 eV; (+1/−2) at 4.93 eV. That puts (+2/+1) 0.74 eV and (+1/−2) 0.45 eV below HSE06's conduction-band bottom. Not all of that study's levels are settled.", "At a charge of +2, it has 5 O at 1.88 to 2.09 Å. At a charge of +1, with one unpaired electron and 54% of the atoms' spin on one Zr, it has 5 O at 1.90 to 2.12 Å. At a charge of 0, with two unpaired electrons and 57% of the atoms' spin on two Zr, it has 5 O at 1.91 to 2.21 Å. At a charge of −2, it has 4 O at 1.92 to 2.09 Å, and one Zr atom has moved 2.2 Å away from it.", "The defect's own relaxation in DD-RSH-CAM gained 0.04 eV at +2, 0.05 eV at +1, 0.10 eV at 0, 0.08 eV at −1 and 0.10 eV at −2.", "At a charge of +1 the defect can capture a hole from the valence-band top, which frees 5.46 eV. The atoms then rearrange, by 18.9 amu^½ Å in mass-weighted distance, and give 1.13 eV to phonons, so the emission peaks at 4.32 eV. Of that relaxation, 0.32 eV is the correction for the cell's size, mostly for the ions' polarisation beyond it. The motion and its forces are only those within the cell. An atom moves by 1.5 Å or more, even to the nearest copy of the final structure. Any error in DD-RSH-CAM's gap passes into these energies. So this capture's relaxation may include a step from one well to another, which one pair of parabolas doesn't describe, and no phonon energy, Huang–Rhys factor, barrier or width is given. This hybrid's light, as it's calculated here, wasn't checked against measurement.", "The charge +1 is stable by only 0.08 eV, which is within this method's error, so it may not be stable at all."]}, "run_times": ["HSE06 single point, with a search for lower states, in our DFT code (72 atoms): 23 s on one H200.", "HSE06 relaxation, with a search for lower states, in our DFT code (72 atoms): 20 s on one H200.", "HSE06 band edges of the host in our DFT code (12 atoms): 26 s on 16 vCPUs (AMD EPYC).", "HSE06 relaxation of the host's own cell in our DFT code (12 atoms): 180 s on 8 vCPUs (Intel Xeon).", "HSE06 band edges of the host in our DFT code (12 atoms): 40 s on 8 vCPUs (AMD EPYC).", "HSE06 relaxation, with a search for lower states, in our DFT code, 8 runs (73 atoms): 450 to 4,945 s each on 8 vCPUs (AMD EPYC, Intel Xeon).", "DD-RSH-CAM single point, with a search for lower states, in our DFT code (72 atoms): 27 s on one H200.", "DD-RSH-CAM relaxation, with a search for lower states, in our DFT code (72 atoms): 22 s on one H200.", "DD-RSH-CAM band edges of the host in our DFT code (12 atoms): 32 s on 16 vCPUs (AMD EPYC).", "DD-RSH-CAM relaxation of the host's own cell in our DFT code (12 atoms): 278 s on 8 vCPUs (Intel Xeon).", "DD-RSH-CAM band edges of the host in our DFT code (12 atoms): 132 s on 8 vCPUs (AMD EPYC).", "DD-RSH-CAM relaxation, with a search for lower states, in our DFT code, 8 runs (73 atoms): 725 to 7,305 s each on 8 vCPUs (AMD EPYC, Intel Xeon).", "HSE06 single point, with a search for lower states, in our DFT code (73 atoms): 565 s on 8 vCPUs (Intel Xeon).", "DD-RSH-CAM single point, with a search for lower states, in our DFT code (73 atoms): 1,623 s on 8 vCPUs (Intel Xeon).", "HSE06 single point of a reference in our DFT code (2 atoms): 24 s on 8 vCPUs (AMD EPYC).", "r²SCAN single point, with a search for lower states, in our DFT code, 4 runs (72 to 73 atoms): 45 to 285 s each on 8 vCPUs (AMD EPYC, Intel Xeon).", "r²SCAN single point of a reference in our DFT code (2 atoms): 4 s on 8 vCPUs (AMD EPYC)."]}